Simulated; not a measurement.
{"formula": "RbNiVO4", "space_group": "R-3", "property": "orbital make-up of the electronic states", "method": {"name": "r²SCAN+U (U = 2.4 eV on Ni and 1 eV on V), with Löwdin's projections of the states", "program": "our DFT code", "known_error": "In our tests on eleven compounds of Cr to Ni, VASP's U, which acts on other orbitals than our DFT code's, gave the d states 1 to 9 points more of the valence edge, in one made the lowest empty state another band's, and moved the d states' centre up by up to 0.4 eV and the anion's p down by up to 0.6 in the five where those were compared, while another choice of orbitals often changes a share by 10 to 60% of itself."}, "notes": ["Our DFT code projects the states on free atoms' orbitals, made orthogonal by Löwdin's method, and our own script averages over energy, so counts and shares are approximate.", "A shell's centre is the mean energy of the middle 80% of its filled states, over all its element's atoms, and its marks are the means around their 10% and 90% points. Its count includes its share of the bonds, so a formally empty shell has one too.", "What a shell has below the lowest energy that is counted, as in the 2s bands of N, O and F, is left out, so its count can be short.", "Energies are from the valence-band top, and states are counted down to −12 eV, or −17 for Rb 4p. A shell may have gaps between its marks, so its centre is a mean and needn't be a level. Weight in a distant band can pull a mark far out, and the centre too.", "The U lowers the filled states of the shell that it acts on and raises the empty ones, so these figures depend on its size.", "The shares of the highest filled and the lowest empty state are means over any states that are degenerate with them. Those within 0.3 eV can differ, since a flatter band nearby can outweigh that state.", "The rest of the states lies in shells that aren't named, such as most elements' outer s, or in no orbital, as between the atoms. Most metals' empty p shells aren't projected on, so their neighbours' counts and shares take in part of that weight.", "These states are calculated without spin–orbit coupling, which would split Rb 4p.", "The remaining notes are on the crystal's structure and ground state.", "In our tests on oxides of divalent Mn or Ni, the gap in r²SCAN with a U was mostly too narrow, by up to 1.8 eV.", "r²SCAN+U can choose the wrong magnetic order, or give one to a crystal that really has none."], "values": {"filled_shells": {"Rb 4p": {"electrons_per_atom": 6.0, "centre_eV": -9.29, "lower_mark_eV": -9.4, "upper_mark_eV": -9.1}, "Ni 3d": {"electrons_per_atom": 8.2, "centre_eV": -2.41, "lower_mark_eV": -5.0, "upper_mark_eV": -0.6}, "V 3d": {"electrons_per_atom": 2.9, "centre_eV": -3.26, "lower_mark_eV": -4.9, "upper_mark_eV": -1.7}, "O 2p": {"electrons_per_atom": 5.0, "centre_eV": -2.43, "lower_mark_eV": -4.7, "upper_mark_eV": -0.6}}, "shares_within_0.3_eV_of_the_valence_band_top_percent": {"O 2p": 64, "Ni 3d": 29, "V 3d": 4, "the rest": 3}, "shares_within_0.3_eV_of_the_conduction_band_bottom_percent": {"V 3d": 58, "Ni 3d": 23, "O 2p": 12, "the rest": 7}, "shares_of_the_highest_filled_state_percent": {"O 2p": 67, "Ni 3d": 28, "V 3d": 2, "the rest": 3}, "shares_of_the_lowest_empty_state_percent": {"V 3d": 61, "Ni 3d": 22, "O 2p": 10, "the rest": 7}}, "structure": {"cell": {"a": 5.057, "c": 29.669}, "sites": [["Rb", "6c", 0, 0, 0.2124], ["Ni", "6c", 0, 0, 0.3345], ["V", "6c", 0, 0, 0.0577], ["O", "6c", 0, 0, 0.1146], ["O", "18f", 0.0051, 0.3435, 0.6273]], "relaxed_in": "r²SCAN+U (U = 2.4 eV on Ni and 1 eV on V)", "starting_structure": "a guess, made by putting other elements into another crystal's structure, and relaxing or resizing it with learned potentials"}, "ground_state": {"method": "r²SCAN+U", "program": "our DFT code", "energy_above_hull_meV_per_atom": 0, "magnetic_order": "antiferromagnetic"}, "notes_on_the_results": {"notes": ["The highest energy at which Rb 4p holds most of the states is −9.06 eV, and the next band begins 3.75 eV above that."]}, "run_times": {"this_property": ["Our DFT code, r²SCAN+U single point with density of states (14 atoms, 6×6×6 k-mesh, 13×13×13 k-mesh for the density of states, spin-polarised): 4.3 min on 16 vCPUs (Intel Xeon)."]}}